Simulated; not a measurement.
{"title": "Diffusion of Rh through NiSi, by Ni vacancies", "series": ["Guests in NiSi, on the Ni site", "Rh in silicides, on a metal's site"], "method": "Plane-wave PAW DFT in our DFT code, in a neutral periodic cell of the ideal crystal, of fixed size, at 0 K, with no zero-point energy or spin–orbit coupling. The learned potential PET-MAD-S 1.6 proposed starting structures, and gives none of the values. r²SCAN relaxed them with quicker settings: a 2×2×2 k-mesh, a smearing of 0.2 eV, coarser grids, larger cores for a host's late metals, and plane waves that fade out around 390 eV. r²SCAN's energies are single points at those structures, on a 6×6×6 mesh (interpolated from a coarser one) with that cutoff at 510 eV and a search for lower electronic and magnetic states, and are extrapolated from a smearing of 0.1 eV to none. PBEsol, RPBE and optB86b-vdW gave single points on the coarse mesh, with spin only where r²SCAN has moments and with those structures stretched to each one's own lattice, and take r²SCAN's correction for the mesh.", "search": "The potential found 18 forms and tried 66 paths between them. r²SCAN then made 15 relaxations, screened the saddles that could matter by single points, and made 7 climbing-image elastic bands, from bent starts. No saddle's vibrations were calculated. The search allows one vacancy, within 4.8 Å of the guest, and at most one host atom on a wrong site, so it leaves out clusters of vacancies. This is diffusion through the perfect lattice, while in a real film grain boundaries are often much faster.", "definitions": "The migration barrier is the highest saddle of the lowest path found on which the guest can travel without end, over the defect's lowest form. The pair has to travel as a whole, so the vacancy must also get round the guest, or leave it and come back. A binding energy is positive where the two attract. The activation energies are the highest saddle over the lone guest on its site, with and without the cost of making the vacancy, and hold at low temperature while few guests are paired. But where a vacancy costs less than the binding energy, most guests on these sites are paired in equilibrium, so the one with equilibrium vacancies counts from the pair, and equals the migration barrier. Clusters aren't allowed for. A guest that prefers another sort of site has to pay that difference too. A removed host atom goes to a reservoir at either of two limits. Each is where the host meets that pure element (face-centred cubic Ni; diamond-cubic Si) or, if that comes first, where the other element's vacancies cost nothing. Each method has its own limits, which are named as in r²SCAN. These are outer bounds, which ignore antisites, the host's other compounds and any that the guest would form. A relaxation volume is by how much the defect would swell the crystal at a fixed shape (which the bulk modulus also assumes), and directions are on the conventional cell's three axes.", "known_errors": "Against measurements, the main method's activation energies with equilibrium vacancies, taken at a pure element's chemical potential or midway between the two and not at these records' narrower limits, were 51% off on average (2.25 eV, and at worst 101% too high, for Mo in MoSi₂) for 10 cases in TiC, ZrC, NbC, NiAl, MoSi₂, TiSi₂, CoSi₂ and TiN, and 9 were too high. That misses our mark for the values. The other functionals erred alike. The cell's size and the search's limits explain a part. The rest, which wasn't tested, is probably that real samples are off stoichiometry, and diffuse by clusters of defects or along boundaries. So diffusion in a real film may be many decades faster. The barrier wasn't checked apart from the other terms. In tests, a final mesh 1.6 times as dense moved 9 barriers by 0.01 eV on average (0.4% of their size, and 0.03 eV at most), and 21 vacancies' formation energies by 0.03 eV on average (1.4% of their size, and 0.13 eV at most). Cells of twice the size moved 14 barriers by 0.09 eV on average (3.0% of their size, and 0.39 eV at most), and 12 vacancies' formation energies by 0.07 eV on average (2.3% of their size, and 0.29 eV at most). VASP in our DFT code's place moved 7 barriers by 0.01 eV on average (0.3% of their size, and 0.02 eV at most), and 4 vacancies' formation energies by 0.01 eV on average (0.3% of their size, and 0.02 eV at most). The search can miss a lower path or form. Of 53 routes that a test searched again, twice as hard and with other potentials, 4 ended with a saddle or a resting form over 0.1 eV lower, and 2 with one that much higher, by up to 23% of the barrier. Binding energies are less sure in proportion. The denser mesh moved 7 of them by 0.03 eV on average (9% of their size, and 0.06 eV at most), and the larger cells moved 10 by 0.04 eV (10%, and 0.14 eV at most).", "host": {"name": "NiSi", "structure": "MnP type", "space_group": "Pnma (62)", "r²SCAN lattice constants, Å": [5.113, 3.343, 5.57], "r²SCAN bulk modulus, GPa": 182, "supercell": "96 sites, at least 11.14 Å from their images", "formation energy, eV per atom": {"r²SCAN": -0.47, "PBEsol": -0.59, "RPBE": -0.46, "optB86b-vdW": -0.49}, "r²SCAN mean Bader charges, e": {"Ni": -0.53, "Si": 0.53}, "r²SCAN chemical potentials, in eV from the pure elements'": {"Ni-rich": {"Ni": 0.0, "Si": -0.95}, "Si-rich": {"Ni": -0.95, "Si": 0.0}}}, "values": {"migration barrier, eV": {"r²SCAN": 2.67, "PBEsol": 2.5, "RPBE": 2.33, "optB86b-vdW": 2.47}, "vacancy's formation energy, eV": {"against pure Ni": {"r²SCAN": 2.06, "PBEsol": 2.07, "RPBE": 1.89, "optB86b-vdW": 1.93}, "Ni-rich": {"r²SCAN": 2.06, "PBEsol": 2.07, "RPBE": 1.89, "optB86b-vdW": 1.93}, "Si-rich": {"r²SCAN": 1.11, "PBEsol": 0.89, "RPBE": 0.97, "optB86b-vdW": 0.95}}, "activation energy with equilibrium vacancies, eV": {"Ni-rich": {"r²SCAN": 4.67, "PBEsol": 4.52, "RPBE": 4.19, "optB86b-vdW": 4.36}, "Si-rich": {"r²SCAN": 3.72, "PBEsol": 3.34, "RPBE": 3.27, "optB86b-vdW": 3.38}}, "binding energy of the lowest pair, eV": {"r²SCAN": 0.06, "PBEsol": 0.04, "RPBE": 0.03, "optB86b-vdW": 0.04}, "activation energy at a fixed concentration of vacancies, eV": {"r²SCAN": 2.61, "PBEsol": 2.46, "RPBE": 2.3, "optB86b-vdW": 2.43}, "r²SCAN binding energy of a pair 4.26 Å apart, partly with the quicker settings, eV": 0.0, "the path's highest hop that moves the guest": {"in which": "the guest moves 2.64 Å", "its top over the lowest pair, eV": {"r²SCAN": 2.67, "PBEsol": 2.47, "RPBE": 2.32, "optB86b-vdW": 2.41}}, "directions": "That barrier is for travel along [0 1 0] or any equivalent. A vacancy that goes further than 4.8 Å from the guest wasn't tried, and might open more directions at that barrier.", "migration barrier in all three dimensions (an upper bound), eV": {"r²SCAN": 2.76, "PBEsol": 2.74, "RPBE": 2.54, "optB86b-vdW": 2.69}, "agreement": "r²SCAN, PBEsol, RPBE and optB86b-vdW put the migration barrier from 2.33 to 2.67 eV, a spread of 13% of r²SCAN's value."}, "rates": {"about": "Each is log₁₀ of a rate in s⁻¹, as ν exp(−E/kT) with that functional's energy. ν is 4.1 THz, the frequency in a sine-shaped well of the limiting hop's r²SCAN height, length and mass. That leaves out the entropy and the number of equivalent hops, which can add two or more decades, and an error of 0.1 eV is 0.75 decades at 400 °C.", "one pair's passages over the highest saddle": {"100 °C": {"r²SCAN": -23.4, "PBEsol": -21.2, "RPBE": -18.9, "optB86b-vdW": -20.7}, "400 °C": {"r²SCAN": -7.3, "PBEsol": -6.1, "RPBE": -4.8, "optB86b-vdW": -5.8}, "800 °C": {"r²SCAN": 0.1, "PBEsol": 0.9, "RPBE": 1.7, "optB86b-vdW": 1.0}}}, "the lowest form, in r²SCAN": {"form": "The guest is on a site of Ni, 0.08 Å from its centre. Empty site: Ni (3.3 Å from the guest).", "guest's nearest atoms' distances, Å": {"Si": [2.32, 2.35, 2.37, 2.39, 2.42, 2.47], "Ni": [2.66, 2.69, 2.71, 2.78]}, "guest's Bader charge, e": -1.2, "guest's Bader volume, Å³": 17.1, "guest's moment, μB": 0.0, "relaxation volume, Å³": 0.5, "atoms around the guest (x y z from it, Å)": "Si 1.70 0.06 1.58; Si 0.94 -1.76 -1.24; Si 0.95 1.77 -1.27; Si -1.63 -1.64 0.61; Si -0.90 0.09 -2.24; Si -1.63 1.75 0.63; Ni 2.57 0.08 -0.66; Ni -2.61 0.09 -0.67; Ni 0.06 -1.60 2.18; Ni 0.06 1.76 2.16; Ni -0.02 3.43 0.04"}, "the highest saddle, in r²SCAN": {"on a hop in which": "the guest moves 2.64 Å", "guest's nearest atoms' distances, Å": {"Si": [2.2, 2.3, 2.31, 2.58, 2.77], "Ni": [2.63, 2.78]}, "guest's Bader charge, e": -1.05, "guest's Bader volume, Å³": 17.9, "guest's moment, μB": 0.0, "relaxation volume, Å³": 1.5, "atoms around the guest (x y z from it, Å)": "Si -1.60 -1.22 -0.90; Si 2.18 0.70 0.23; Si -0.51 0.70 2.15; Si -1.07 2.25 -0.67; Ni 0.51 2.40 0.94; Si 1.31 -0.74 -2.33; Ni -2.14 -1.00 1.47; Ni 0.36 -2.55 -1.29; Ni -2.23 0.72 -1.94; Si -3.04 0.76 0.28; Si 2.01 -2.55 0.29; Si -0.45 -2.48 2.08; Si 1.37 -1.00 2.98; Si -0.49 0.74 -3.37"}, "path": {"about": "Energies here are r²SCAN's with the quicker settings, over form A, which is the lowest with the final ones. These hops can be repeated without end, and each round advances the guest by 1.67 Å along [0 1 0] on average.", "forms": {"A": {"energy, eV": 0.0, "form": "The guest is on a site of Ni, 0.08 Å from its centre. Empty site: Ni (3.3 Å from the guest)."}, "B": {"energy, eV": 0.05, "form": "The guest is on a site of Ni, 0.01 Å from its centre. Empty site: Ni (4.3 Å from the guest)."}, "C": {"energy, eV": 0.04, "form": "The guest is on a site of Ni, 0.02 Å from its centre. Empty site: Ni (4.1 Å from the guest)."}, "D": {"energy, eV": 0.06, "form": "The guest is on a site of Ni, 0.01 Å from its centre. Empty site: Ni (2.7 Å from the guest)."}, "E": {"energy, eV": 0.09, "form": "The guest is on a site of Ni, 0.03 Å from its centre. Empty site: Ni (2.7 Å from the guest)."}}, "hops": [{"from": "A", "to": "B", "in which": "an atom of Ni moves 2.69 Å", "top, eV": 2.53}, {"from": "B", "to": "C", "in which": "an atom of Ni moves 2.77 Å", "top, eV": 2.16}, {"from": "C", "to": "D", "in which": "an atom of Ni moves 2.77 Å", "top, eV": 1.96}, {"from": "D", "to": "C", "in which": "an atom of Ni moves 2.77 Å", "top, eV": 1.96}, {"from": "C", "to": "B", "in which": "an atom of Ni moves 2.77 Å", "top, eV": 2.16}, {"from": "B", "to": "A", "in which": "an atom of Ni moves 2.69 Å", "top, eV": 2.53}, {"from": "A", "to": "E", "in which": "an atom of Ni moves 2.74 Å", "top, eV": 2.03}, {"from": "E", "to": "E", "in which": "the guest moves 2.64 Å", "top, eV": 2.62}, {"from": "E", "to": "A", "in which": "an atom of Ni moves 2.74 Å", "top, eV": 2.03}]}, "run_times": ["r²SCAN relaxation of the perfect supercell, in our DFT code (96 atoms): 26 s on 16 vCPUs (AMD EPYC).", "r²SCAN single points at the full cutoff, on the fine mesh with a search for lower electronic states, and on the coarse mesh, in our DFT code, 9 runs (95 to 96 atoms): 656 to 4,174 s each on 16 vCPUs (AMD EPYC, Intel Xeon).", "single points in PBEsol, RPBE, optB86b-vdW, in our DFT code, 4 runs (95 to 96 atoms): 66 to 1,087 s each on 8 vCPUs (AMD EPYC, Intel Xeon).", "relaxations of a reference crystal or molecule in each functional, in our DFT code, 8 runs (1 to 8 atoms): 6 to 66 s each on 8 vCPUs (AMD EPYC).", "a search for forms and paths with the learned potential PET-MAD-S 1.6, which only proposes structures (95 atoms): 822 s on 8 vCPUs (Intel Xeon).", "a stretch of the search for the lowest path, which is many r²SCAN relaxations and elastic bands, in our DFT code (95 atoms): 1,117 s on 16 vCPUs (AMD EPYC).", "a search for single sites' forms with the learned potential PET-MAD-S 1.6, which only proposes structures, 2 runs (95 to 96 atoms): 85 to 270 s each on 4 vCPUs (AMD EPYC).", "r²SCAN relaxations of one site, in our DFT code, 2 runs (95 to 96 atoms): 79 to 120 s each on 8 vCPUs (AMD EPYC, Intel Xeon)."]}